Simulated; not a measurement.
{"formula": "C13H8O3S", "space_group": "C2/c", "property": "refractive index and optical absorption", "method": {"name": "r²SCAN+rVV10 by independent particles, moved to HSE06's gap, without excitons, local fields, phonons or spin–orbit coupling", "program": "dft", "known_error": "In our tests on three crystals of molecules or rare-gas atoms the refractive index was 6 to 9% too high, partly because their relaxed cells are denser than the measured ones."}, "notes": ["Local fields, which are strong in a molecule or a molecular ion, would lower the index most along its bonds, and can halve the birefringence, though they hardly changed a carbonate's.", "The onsets rest on HSE06's gap, which is too narrow in such crystals, and leave out excitons, which lower a real edge and so take back much of that error, or reverse it. In our two tests, that gap lay 0.3 and 0.4 eV above the measured edge of absorption.", "Coordinates of k are in the reciprocal axes of the conventional cell.", "The remaining notes are on the crystal's structure and ground state.", "In a crystal of molecules, the gap in r²SCAN+rVV10 was typically 35 to 45% narrower than by G₀W₀ in our tests."], "values": {"refractive_index_at_long_wavelengths": 1.91, "electronic_permittivity": 3.63, "refractive_index_at_589_nm": 1.98, "refractive_index_at_589_nm_by_polarisation": {"at 33° from c": 1.61, "along b": 2.12, "at 17° from a": 2.17}, "birefringence_at_long_wavelengths": 0.476, "birefringence_at_589_nm": 0.566, "abbe_number": 15, "onset_of_direct_absorption_at_1_per_μm_eV": 3.73, "onset_above_band_gap_eV": 0.09, "onset_of_direct_absorption_at_10_per_μm_eV": 3.82, "direct_absorption_at_589_nm_per_μm": 0, "efficiency_of_an_ideal_solar_cell_0.5_μm_thick_by_direct_absorption_percent": 0.5}, "structure": {"cell": {"a": 9.659, "b": 12.862, "c": 8.049, "beta": 105.42}, "sites": [["C", "4e", 0, 0.0485, 0.25], ["C", "8f", 0.1146, 0.0092, 0.6971], ["C", "8f", 0.1278, 0.1176, 0.7015], ["C", "8f", 0.1548, 0.3918, 0.3887], ["C", "8f", 0.1679, 0.5003, 0.8979], ["C", "8f", 0.2185, 0.0484, 0.1449], ["C", "8f", 0.2427, 0.167, 0.6613], ["H", "8f", 0.0661, 0.3525, 0.4209], ["H", "8f", 0.0896, 0.4532, 0.938], ["H", "8f", 0.2069, 0.132, 0.1357], ["H", "8f", 0.2528, 0.2508, 0.6681], ["O", "4e", 0, 0.1436, 0.25], ["O", "8f", 0.0676, 0.2602, 0.9031], ["S", "4e", 0, 0.7988, 0.25]], "relaxed_in": "r²SCAN+rVV10", "starting_structure": "a measured one from the Crystallography Open Database"}, "ground_state": {"method": "r²SCAN+rVV10", "program": "dft", "energy_above_hull_meV_per_atom": 260, "magnetic_order": "none"}, "notes_on_the_results": {"notes": ["Every transition is moved up by 0.75 eV, which makes the least direct gap 3.65 eV, as in HSE06. That is also its band gap, to within 0.02 eV.", "The transition across r²SCAN+rVV10's least direct gap, at a point near k = (0.44, 0, 0.16), is weak: its Kane energy 2|p|²/m is 0.04 eV, as a mean over polarisations. The first transition at that point whose mean Kane energy is 1 eV or more lies 0.76 eV higher.", "Some polarisation reaches 1 per μm at 3.69 eV, and at 3.82 eV all of them do, a spread of 0.14 eV. The first polarisation lies along b and the last nearly perpendicular to the ab plane, 90° apart.", "Up to 11 eV, the mean ε₂, smoothed by 0.1 eV, has peaks of 3.3 at 4.1 eV, 4.1 at 4.6 eV, 5.3 at 5.7 eV and 1.0 at 7.9 eV.", "The remaining notes are on the crystal's structure and ground state.", "Its volume ends 5% smaller than in the measured structure from which it began. The calculation leaves out thermal and zero-point expansion."]}, "run_times": {"this_property": ["HSE06 single point with band energies (50 atoms, 3×3×3 k-mesh, bands at 8 k-points): 30 s on 16 vCPUs (AMD EPYC).", "r²SCAN+rVV10 single point with independent-particle optics (50 atoms, 45 k-points, 203 bands, k·p interpolation between the k-points): 41 s on 16 vCPUs (Intel Xeon).", "r²SCAN+rVV10 single point with independent-particle optics (50 atoms, 45 k-points, 1 k-point for the optics, 70 empty bands): 21 s on 16 vCPUs (AMD EPYC).", "Together these used 25 vCPU-minutes."]}}